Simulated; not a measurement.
{"series": "The asymmetric 52.2° boundary (5 -11 3)/(-5 -9 7) (Σ31) in cubic conductors", "what_changes": "the conductor", "about": "These values are gathered from the members' own records, and the series may have further members that aren't given here. A pair of members is compared in the methods that have both. The methods disagree on it if two put it in opposite orders, each by more than any stated margin, and it's otherwise too close to tell if one is within that margin. Signs are counted likewise. A percentage is null where the mean size is within the margin. Agreement between methods doesn't show that they're right.", "quantities": [{"quantity": "the specific resistance at 300 K, in fΩ m²", "methods_and_checks": [{"for": ["Cu (fcc)", "Al (fcc)", "Ir (fcc)", "Mo (bcc)", "Rh (fcc)", "W (bcc)"], "about": "Plane-wave DFT, of one flat boundary in a small repeat, which r²SCAN relaxed from learned potentials' proposals. A resistance is from the Landauer transmission, and leaves out the perfect crystals' ballistic one. This method missed its lab check. As a share of what measured polycrystals show for each boundary crossed, which is itself uncertain by up to twofold, the median resistance of three to five clean general boundaries was about 110% in Al, 30% in Cu and 30% in Ni. Against less certain measurements it was about 110% in Ag, 50% in Au and 90% in Mo. In Zn the search gave too few boundaries to compare. Earlier studies by this method missed too, as real boundaries in bulk metals resisted more than the calculated ones. These energies haven't been compared with measurements."}, {"for": ["Al3Sc (L12)", "CoSi2 (fluorite)", "IrAl (CsCl type)", "NiAl (CsCl type)", "NiSi2 (fluorite)", "RhAl (CsCl type)", "RuAl (CsCl type)"], "about": "Plane-wave DFT, of one flat boundary in a small repeat, which r²SCAN relaxed from learned potentials' proposals. A resistance is from the Landauer transmission, and leaves out the perfect crystals' ballistic one. We found no usable measurement of the resistance of a boundary or fault in such a compound. On elemental metals' clean boundaries this method missed its lab check, as in earlier studies, since real polycrystals resisted up to several times as much. These energies haven't been compared with measurements."}, {"for": ["CoAl (CsCl type)"], "about": "A resistance is from the Landauer transmission, and leaves out the perfect crystals' ballistic one. We found no usable measurement of the resistance of a boundary or fault in such a compound. On elemental metals' clean boundaries this method missed its lab check, as in earlier studies, since real polycrystals resisted up to several times as much. These energies haven't been compared with measurements."}], "members": [{"member": "Cu (fcc)", "note": "In r²SCAN another form, within 0.02 J/m² of this one, resists 10% less.", "r²SCAN": 0.193, "PBEsol": 0.193, "LAK": 0.199}, {"member": "Al (fcc)", "r²SCAN": 0.342, "PBEsol": 0.303, "LAK": 0.35}, {"member": "Al3Sc (L12)", "r²SCAN": 1.91, "PBEsol": 1.88, "LAK": 1.92}, {"member": "CoAl (CsCl type)"}, {"member": "CoSi2 (fluorite)", "note": "Atoms in the middle between the two boundaries lie up to 0.2 Å from the crystal's sites, so the junction is strained where it meets the perfect crystals, and a longer cell may give other values. In PBEsol: a crystal's potential in the slab strays from its bulk's by over 0.15 eV somewhere, so the slab may be too short.", "r²SCAN": 2.23, "PBEsol": 2.11, "LAK": 2.36}, {"member": "Ir (fcc)", "r²SCAN": 0.584, "PBEsol": 0.572, "LAK": 0.609, "PBEsol+SOC": 0.606}, {"member": "IrAl (CsCl type)", "note": "Atoms in the middle between the two boundaries lie up to 0.2 Å from the crystal's sites, so the junction is strained where it meets the perfect crystals, and a longer cell may give other values. In r²SCAN another form, within 0.04 J/m² of this one, resists 17% less. In r²SCAN, PBEsol, LAK and PBEsol+SOC: a crystal's potential in the slab strays from its bulk's by over 0.15 eV somewhere, so the slab may be too short.", "r²SCAN": 10.1, "PBEsol": 8.99, "LAK": 11.8, "PBEsol+SOC": 9.57}, {"member": "Mo (bcc)", "note": "In PBEsol: a crystal's potential in the slab strays from its bulk's by over 0.15 eV somewhere, so the slab may be too short.", "r²SCAN": 0.913, "PBEsol": 0.87, "LAK": 0.966}, {"member": "NiAl (CsCl type)", "note": "Atoms in the middle between the two boundaries lie up to 0.2 Å from the crystal's sites, so the junction is strained where it meets the perfect crystals, and a longer cell may give other values. In r²SCAN another form, within 0.02 J/m² of this one, resists 9% less. In r²SCAN and PBEsol: a crystal's potential in the slab strays from its bulk's by over 0.15 eV somewhere, so the slab may be too short.", "r²SCAN": 0.685, "PBEsol": 0.653, "LAK": 0.731}, {"member": "NiSi2 (fluorite)", "note": "In PBEsol: a crystal's potential in the slab strays from its bulk's by over 0.15 eV somewhere, so the slab may be too short.", "r²SCAN": 3.77, "PBEsol": 3.15, "LAK": 4.19}, {"member": "Rh (fcc)", "r²SCAN": 0.396, "PBEsol": 0.407, "LAK": 0.383}, {"member": "RhAl (CsCl type)", "note": "Atoms in the middle between the two boundaries lie up to 0.2 Å from the crystal's sites, so the junction is strained where it meets the perfect crystals, and a longer cell may give other values. In r²SCAN another form, within 0.01 J/m² of this one, resists 12% less. In r²SCAN, PBEsol and LAK: a crystal's potential in the slab strays from its bulk's by over 0.15 eV somewhere, so the slab may be too short.", "r²SCAN": 4.83, "PBEsol": 4.59, "LAK": 5.24}, {"member": "RuAl (CsCl type)", "note": "Fewer than two of the independent searches ended on a form that r²SCAN puts within 0.03 J/m² of this one, so a lower one may well exist. Moments lower the cell by 0.02 eV in r²SCAN (with up to 0.4 μB). Not every method gains by them, so they may be a functional's error. The energy takes that state, unrelaxed, but the structure and the resistance are those of the higher state without spin.", "r²SCAN": 1.68, "PBEsol": 1.59, "LAK": 1.79}, {"member": "W (bcc)", "r²SCAN": 1.46, "PBEsol": 1.34, "LAK": 1.74, "PBEsol+SOC": 1.57}]}, {"quantity": "the energy, in J/m²", "methods_and_checks": [{"for": ["Cu (fcc)", "Al (fcc)", "Ir (fcc)", "Mo (bcc)", "Rh (fcc)", "W (bcc)"], "about": "Plane-wave DFT, of one flat boundary in a small repeat, which r²SCAN relaxed from learned potentials' proposals. A resistance is from the Landauer transmission, and leaves out the perfect crystals' ballistic one. This method missed its lab check. As a share of what measured polycrystals show for each boundary crossed, which is itself uncertain by up to twofold, the median resistance of three to five clean general boundaries was about 110% in Al, 30% in Cu and 30% in Ni. Against less certain measurements it was about 110% in Ag, 50% in Au and 90% in Mo. In Zn the search gave too few boundaries to compare. Earlier studies by this method missed too, as real boundaries in bulk metals resisted more than the calculated ones. These energies haven't been compared with measurements."}, {"for": ["Al3Sc (L12)", "CoSi2 (fluorite)", "IrAl (CsCl type)", "NiAl (CsCl type)", "NiSi2 (fluorite)", "RhAl (CsCl type)", "RuAl (CsCl type)"], "about": "Plane-wave DFT, of one flat boundary in a small repeat, which r²SCAN relaxed from learned potentials' proposals. A resistance is from the Landauer transmission, and leaves out the perfect crystals' ballistic one. We found no usable measurement of the resistance of a boundary or fault in such a compound. On elemental metals' clean boundaries this method missed its lab check, as in earlier studies, since real polycrystals resisted up to several times as much. These energies haven't been compared with measurements."}, {"for": ["CoAl (CsCl type)"], "about": "A resistance is from the Landauer transmission, and leaves out the perfect crystals' ballistic one. We found no usable measurement of the resistance of a boundary or fault in such a compound. On elemental metals' clean boundaries this method missed its lab check, as in earlier studies, since real polycrystals resisted up to several times as much. These energies haven't been compared with measurements."}], "members": [{"member": "Cu (fcc)", "note": "In r²SCAN another form, within 0.02 J/m² of this one, resists 10% less.", "r²SCAN": 0.8, "PBEsol": 0.84, "RPBE": 0.65}, {"member": "Al (fcc)", "r²SCAN": 0.57, "PBEsol": 0.48, "RPBE": 0.43}, {"member": "Al3Sc (L12)", "r²SCAN": 1.06, "PBEsol": 1.03, "RPBE": 0.88}, {"member": "CoAl (CsCl type)"}, {"member": "CoSi2 (fluorite)", "note": "Atoms in the middle between the two boundaries lie up to 0.2 Å from the crystal's sites, so the junction is strained where it meets the perfect crystals, and a longer cell may give other values. In PBEsol: a crystal's potential in the slab strays from its bulk's by over 0.15 eV somewhere, so the slab may be too short.", "r²SCAN": 1.32, "PBEsol": 1.22, "RPBE": 1.07}, {"member": "Ir (fcc)", "r²SCAN": 1.59, "PBEsol": 1.73, "RPBE": 1.45}, {"member": "IrAl (CsCl type)", "note": "Atoms in the middle between the two boundaries lie up to 0.2 Å from the crystal's sites, so the junction is strained where it meets the perfect crystals, and a longer cell may give other values. In r²SCAN another form, within 0.04 J/m² of this one, resists 17% less. In r²SCAN, PBEsol, LAK and PBEsol+SOC: a crystal's potential in the slab strays from its bulk's by over 0.15 eV somewhere, so the slab may be too short.", "r²SCAN": 1.56, "PBEsol": 1.49, "RPBE": 1.3}, {"member": "Mo (bcc)", "note": "In PBEsol: a crystal's potential in the slab strays from its bulk's by over 0.15 eV somewhere, so the slab may be too short.", "r²SCAN": 2.04, "PBEsol": 1.98, "RPBE": 1.82}, {"member": "NiAl (CsCl type)", "note": "Atoms in the middle between the two boundaries lie up to 0.2 Å from the crystal's sites, so the junction is strained where it meets the perfect crystals, and a longer cell may give other values. In r²SCAN another form, within 0.02 J/m² of this one, resists 9% less. In r²SCAN and PBEsol: a crystal's potential in the slab strays from its bulk's by over 0.15 eV somewhere, so the slab may be too short.", "r²SCAN": 1.28, "PBEsol": 1.19, "RPBE": 1.05}, {"member": "NiSi2 (fluorite)", "note": "In PBEsol: a crystal's potential in the slab strays from its bulk's by over 0.15 eV somewhere, so the slab may be too short.", "r²SCAN": 0.95, "PBEsol": 0.94, "RPBE": 0.81}, {"member": "Rh (fcc)", "r²SCAN": 1.34, "PBEsol": 1.47, "RPBE": 1.2}, {"member": "RhAl (CsCl type)", "note": "Atoms in the middle between the two boundaries lie up to 0.2 Å from the crystal's sites, so the junction is strained where it meets the perfect crystals, and a longer cell may give other values. In r²SCAN another form, within 0.01 J/m² of this one, resists 12% less. In r²SCAN, PBEsol and LAK: a crystal's potential in the slab strays from its bulk's by over 0.15 eV somewhere, so the slab may be too short.", "r²SCAN": 1.71, "PBEsol": 1.65, "RPBE": 1.44}, {"member": "RuAl (CsCl type)", "note": "Fewer than two of the independent searches ended on a form that r²SCAN puts within 0.03 J/m² of this one, so a lower one may well exist. Moments lower the cell by 0.02 eV in r²SCAN (with up to 0.4 μB). Not every method gains by them, so they may be a functional's error. The energy takes that state, unrelaxed, but the structure and the resistance are those of the higher state without spin.", "r²SCAN": 1.7, "PBEsol": 1.72, "RPBE": 1.54}, {"member": "W (bcc)", "r²SCAN": 2.67, "PBEsol": 2.54, "RPBE": 2.38}]}]}